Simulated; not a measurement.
{"material": "amorphous SiO₂/largely crystalline HfO₂ with an oxide layer of 75% W and 25% Sr", "family": "dipole layers between amorphous silica and largely crystalline hafnia", "design": {"dopant": "W", "codopant": "Sr", "share": 25}, "added_cations_1e14_per_cm2": {"Sr": 1.81, "W": 5.44}, "method": "Learned potentials made this structure. NEP89 quenched the two films, and PET-MAD relaxed them, and then, with every mass set to 25 u, melted the middle of the stack at 5000 K, held it at 3200 K for 4.5 ps, cooled it to 1400 K in 9 ps and then to 100 K, and relaxed it. r²SCAN at 500 eV (PAW, Γ point, dipole correction) then relaxed it for up to 12 steps, towards 0.12 eV/Å. Atoms tagged 0 stayed where the potentials put them, and those tagged 2 moved as one body. The undoped stacks' and crystalline oxides' values were calculated beforehand in the DFT code, with the same PAW files. A threshold shift is the vacuum step of a blank, which is the same stack with a layer of HfO₂, less this stack's.", "check_against_measurements": "This method missed its check: for six elements, differences between mean shifts were 0.32 V off, where 0.25 was allowed and predicting no change gives 0.44. That supports a large change's direction, and not its size. The other quantities are unchecked. Measured with Sr alone, in other stacks: the most negative of five caps of unknown dose (Kirsch et al., Applied Physics Letters, 2008), whose shifts were 0.25 to 0.6 V in size (Sivasubramani et al., VLSI Symposium 2007). No measured shift was compared for W.", "limits": "There is no silicon channel, gate metal or fixed charge, and the layer was put at the interface by hand. The potentials have no explicit long-range electrostatics. PET-MAD's energies favour large dipoles more than r²SCAN's do, so it probably exaggerates differences between layers. The slab's free faces can set its gap. The melt's height is fixed by an assumed volume for each oxide, which the added thickness mostly repeats.", "note": "This is one small glass. Its step scatters from glass to glass by 0.6 to 1.2 V, depending on the layer, so only the mean of many is a prediction. A state's shares are as the DFT code divides it among the atoms, and another division would give other shares.", "zero_of_the_shifts": "The blank only adds HfO₂ to HfO₂, which should shift nothing, yet its vacuum step lies 0.26 ± 0.05 V from that of the stack with no layer, for an unknown cause. So the zero of these shifts is unsure by about that much, and those from the blank were mostly more negative than the measured ones.", "threshold_shift_of_all_cells_V": {"mean": -0.501, "standard_error": 0.077, "cells": 128, "mean_from_the_stack_with_no_layer": -0.236}, "r2SCAN": {"vacuum_step_hafnia_less_silica_eV": -1.357, "slab_gap_eV": 2.819, "highest_filled_state_shares": {"O": 0.94, "Si": 0.04, "Hf": 0.0, "W": 0.0, "Sr": 0.01}, "lowest_empty_state_shares": {"O": 0.4, "Si": 0.0, "Hf": 0.03, "W": 0.57, "Sr": 0.0}, "threshold_shift_V": 0.09, "largest_force_left_eV_per_angstrom": 0.096, "dopants": {"Sr": {"effective_coordination_number": 5.11, "oxygen_bond_angstrom": 2.559, "share_of_its_oxygens_on_Si": 0.42, "share_of_its_oxygens_on_Hf": 0.17}, "W": {"effective_coordination_number": 4.09, "oxygen_bond_angstrom": 1.807, "share_of_its_oxygens_on_Si": 0.08, "share_of_its_oxygens_on_Hf": 0.5}}, "Si_O_Si_bridges": 46, "oxygens_on_one_Si": 4, "O_O_bonds": 0}, "structure_from_the_learned_potentials": {"cell_angstrom": [10.5, 10.5, 30.0], "elements": "O O Si O O O O O O Si Si O Si Si Si O O O Si O O O Si O O O Si Si O O Si O O O Si O Si O O Si O O O O O Si O Si O Si Si O O Si Si Si O O O O O Si O O O O Si Si O O O O Hf O O Hf Hf O O Hf O O O Hf O O O O O O O O O Hf O O O Hf Hf O O Hf O Hf O O Hf O Hf O Hf O O O Hf O Hf Hf O O O O O Hf Hf O Hf Hf Hf Hf O O O O O O Hf O O O O Hf O O O O O O O O W O O O O O W O Sr O O O W O O W O O W O Sr W", "tags": "0111101110000010111110111110000101101110001000100110001101101110110101012112212111112221121122221122211112222121211112222211211211111122112222221111111111111111111111111111", "positions_angstrom": [[4.499, 5.243, 7.917], [2.071, 2.49, 9.377], [5.524, 5.522, 12.104], [7.331, 8.129, 13.597], [3.401, 8.863, 11.695], [5.368, 9.921, 7.747], [6.885, 5.163, 12.889], [9.449, 1.5, 11.566], [5.06, 7.05, 12.349], [0.792, 3.009, 8.567], [7.914, 2.068, 6.293], [8.447, 5.785, 8.426], [2.76, 0.124, 5.553], [0.438, 2.083, 5.782], [9.198, 6.419, 9.727], [2.792, 8.955, 5.139], [1.748, 5.731, 12.581], [9.732, 7.947, 9.494], [0.349, 6.304, 12.046], [8.094, 6.339, 10.936], [0.95, 9.813, 10.485], [0.823, 3.657, 5.398], [4.843, 8.207, 11.232], [5.995, 0.876, 9.757], [8.815, 9.27, 11.463], [7.363, 2.912, 10.273], [2.924, 2.344, 10.713], [3.788, 9.513, 7.94], [1.086, 4.467, 7.848], [6.609, 2.054, 5.288], [2.963, 7.455, 5.97], [4.734, 7.449, 9.758], [4.731, 3.863, 5.663], [4.453, 2.798, 10.354], [4.498, 5.82, 9.49], [4.02, 1.155, 5.134], [2.854, 4.843, 11.831], [10.498, 5.737, 10.514], [6.135, 9.186, 11.451], [8.201, 5.135, 6.969], [9.337, 1.757, 5.54], [6.716, 5.608, 6.4], [9.003, 3.93, 11.889], [8.079, 3.522, 6.997], [2.84, 0.066, 7.172], [6.01, 0.874, 8.162], [5.659, 5.213, 10.489], [5.057, 2.26, 5.82], [9.622, 5.495, 6.199], [8.966, 2.738, 10.74], [5.95, 2.218, 10.647], [3.342, 8.028, 7.447], [1.396, 0.926, 5.092], [5.08, 5.308, 6.388], [2.548, 9.93, 10.789], [8.352, 5.372, 12.238], [7.493, 1.018, 7.484], [2.816, 0.897, 11.409], [4.249, 4.689, 12.653], [1.676, 6.366, 5.987], [3.122, 5.414, 10.304], [7.51, 9.129, 12.407], [9.922, 3.09, 9.446], [4.261, 6.503, 5.589], [3.395, 9.816, 9.446], [9.605, 5.995, 13.07], [0.707, 5.04, 6.336], [10.212, 8.809, 10.822], [0.707, 1.94, 7.364], [2.246, 3.346, 11.793], [5.08, 1.998, 7.433], [5.845, 1.967, 12.255], [9.072, 4.665, 23.369], [5.628, 10.307, 21.314], [9.157, 10.131, 21.086], [3.82, 2.078, 24.474], [7.32, 2.079, 24.476], [1.664, 8.648, 17.248], [5.569, 6.027, 24.849], [2.096, 8.869, 19.42], [1.998, 10.137, 21.175], [7.26, 4.573, 19.285], [5.462, 7.425, 17.356], [8.903, 8.729, 19.556], [0.316, 8.801, 23.093], [9.073, 3.222, 24.898], [3.82, 8.8, 23.09], [5.472, 7.453, 20.714], [5.79, 2.194, 20.486], [3.824, 6.079, 22.89], [2.665, 0.718, 17.057], [2.144, 5.686, 17.202], [7.314, 8.799, 23.091], [9.064, 9.913, 23.376], [7.318, 6.08, 22.89], [9.065, 0.779, 24.848], [1.703, 3.25, 17.45], [0.286, 6.359, 20.791], [5.568, 9.917, 23.379], [7.324, 3.55, 23.082], [2.069, 3.22, 24.892], [0.373, 1.049, 20.821], [3.66, 2.404, 19.256], [5.35, 3.668, 19.094], [9.053, 4.9, 21.168], [0.32, 6.081, 22.889], [5.572, 4.667, 23.367], [5.569, 0.782, 24.855], [0.317, 7.324, 24.479], [9.084, 2.22, 21.045], [3.818, 7.325, 24.479], [0.374, 2.396, 19.237], [9.064, 8.468, 24.903], [2.041, 4.946, 21.276], [9.104, 3.623, 19.496], [2.096, 7.462, 20.938], [7.237, 6.145, 20.717], [0.318, 2.077, 24.472], [2.068, 6.025, 24.845], [3.822, 3.549, 23.08], [2.068, 0.778, 24.846], [0.316, 0.83, 22.889], [8.982, 7.366, 21.067], [7.377, 0.993, 20.785], [7.315, 7.324, 24.48], [5.844, 2.301, 17.546], [2.072, 3.64, 19.703], [2.068, 9.912, 23.374], [5.532, 8.637, 18.97], [3.809, 6.312, 20.803], [5.76, 9.992, 17.3], [7.746, 0.829, 16.01], [8.067, 1.816, 18.802], [0.758, 0.039, 18.935], [3.826, 0.83, 22.891], [2.068, 8.468, 24.901], [3.938, 0.967, 20.741], [0.034, 8.908, 14.968], [7.316, 0.83, 22.892], [0.32, 3.55, 23.078], [5.565, 8.471, 24.908], [2.072, 4.664, 23.367], [9.068, 6.027, 24.847], [5.571, 3.224, 24.894], [0.117, 1.214, 16.179], [2.06, 2.187, 21.131], [4.957, 4.757, 17.183], [0.35, 4.957, 19.299], [0.468, 7.889, 11.922], [0.579, 4.13, 15.13], [3.975, 6.235, 17.164], [5.511, 4.925, 21.186], [3.571, 7.449, 18.842], [7.524, 2.793, 14.397], [0.228, 7.855, 19.316], [10.271, 6.458, 16.474], [1.174, 1.374, 17.546], [3.712, 4.937, 19.315], [5.556, 8.578, 15.132], [9.532, 3.933, 17.38], [3.871, 6.736, 15.5], [5.273, 0.741, 14.777], [6.925, 0.893, 17.54], [7.206, 10.095, 19.22], [7.378, 7.512, 19.151], [0.529, 4.707, 16.754], [3.896, 9.945, 19.398], [7.661, 0.13, 13.216], [0.055, 8.283, 16.554], [9.197, 9.058, 17.461], [9.954, 2.188, 13.796], [6.582, 1.429, 13.844]]}, "structure_after_r2SCAN": {"cell_angstrom": [10.5, 10.5, 30.0], "elements": "O O Si O O O O O O Si Si O Si Si Si O O O Si O O O Si O O O Si Si O O Si O O O Si O Si O O Si O O O O O Si O Si O Si Si O O Si Si Si O O O O O Si O O O O Si Si O O O O Hf O O Hf Hf O O Hf O O O Hf O O O O O O O O O Hf O O O Hf Hf O O Hf O Hf O O Hf O Hf O Hf O O O Hf O Hf Hf O O O O O Hf Hf O Hf Hf Hf Hf O O O O O O Hf O O O O Hf O O O O O O O O W O O O O O W O Sr O O O W O O W O O W O Sr W", "tags": "0111101110000010111110111110000101101110001000100110001101101110110101012112212111112221121122221122211112222121211112222211211211111122112222221111111111111111111111111111", "positions_angstrom": [[4.499, 5.243, 7.917], [2.056, 2.471, 9.382], [5.538, 5.491, 12.09], [7.462, 8.052, 13.399], [3.41, 8.836, 11.688], [5.368, 9.921, 7.747], [6.896, 5.161, 12.886], [9.464, 1.466, 11.452], [5.074, 7.03, 12.333], [0.792, 3.009, 8.567], [7.914, 2.068, 6.293], [8.447, 5.785, 8.426], [2.76, 0.124, 5.553], [0.438, 2.083, 5.782], [9.24, 6.374, 9.713], [2.792, 8.955, 5.139], [1.782, 5.754, 12.572], [9.818, 7.871, 9.417], [0.362, 6.282, 12.038], [8.138, 6.32, 10.926], [0.984, 9.781, 10.446], [0.823, 3.657, 5.398], [4.838, 8.177, 11.196], [5.988, 0.866, 9.756], [8.814, 9.272, 11.258], [7.35, 2.901, 10.224], [2.922, 2.332, 10.711], [3.788, 9.513, 7.94], [1.086, 4.467, 7.848], [6.609, 2.054, 5.288], [2.963, 7.455, 5.97], [4.718, 7.412, 9.74], [4.731, 3.863, 5.663], [4.446, 2.787, 10.338], [4.5, 5.788, 9.485], [4.02, 1.155, 5.134], [2.861, 4.825, 11.833], [10.525, 5.684, 10.518], [6.131, 9.148, 11.359], [8.201, 5.135, 6.969], [9.337, 1.757, 5.54], [6.716, 5.608, 6.4], [8.957, 3.883, 11.874], [8.079, 3.522, 6.997], [2.84, 0.066, 7.172], [6.01, 0.874, 8.162], [5.676, 5.193, 10.477], [5.057, 2.26, 5.82], [9.622, 5.495, 6.199], [8.952, 2.732, 10.691], [5.946, 2.215, 10.636], [3.342, 8.028, 7.447], [1.396, 0.926, 5.092], [5.08, 5.308, 6.388], [2.568, 9.91, 10.783], [8.371, 5.347, 12.232], [7.493, 1.018, 7.484], [2.823, 0.879, 11.401], [4.263, 4.666, 12.639], [1.676, 6.366, 5.987], [3.133, 5.381, 10.302], [7.548, 9.102, 12.244], [9.908, 3.121, 9.41], [4.261, 6.503, 5.589], [3.429, 9.807, 9.45], [9.639, 5.929, 13.066], [0.707, 5.04, 6.336], [10.241, 8.773, 10.727], [0.707, 1.94, 7.364], [2.252, 3.333, 11.793], [5.08, 1.998, 7.433], [5.844, 1.976, 12.243], [9.255, 4.064, 23.051], [5.814, 9.712, 20.993], [9.343, 9.553, 20.77], [4.004, 1.478, 24.156], [7.504, 1.478, 24.158], [1.888, 8.095, 16.972], [5.752, 5.427, 24.531], [2.294, 8.298, 19.116], [2.184, 9.551, 20.869], [7.444, 3.991, 18.979], [5.636, 6.897, 17.037], [9.069, 8.161, 19.255], [0.5, 8.201, 22.775], [9.256, 2.622, 24.58], [4.003, 8.2, 22.772], [5.665, 6.858, 20.405], [5.968, 1.609, 20.184], [4.007, 5.478, 22.572], [2.873, 0.2, 16.656], [2.325, 5.187, 16.952], [7.498, 8.199, 22.773], [9.248, 9.313, 23.058], [7.501, 5.48, 22.572], [9.249, 0.178, 24.53], [1.901, 2.728, 17.166], [0.47, 5.793, 20.478], [5.751, 9.317, 23.061], [7.508, 2.95, 22.764], [2.252, 2.62, 24.574], [0.564, 0.479, 20.507], [3.836, 1.827, 18.958], [5.521, 3.114, 18.816], [9.255, 4.319, 20.844], [0.504, 5.481, 22.571], [5.756, 4.066, 23.049], [5.752, 0.182, 24.537], [0.5, 6.724, 24.161], [9.267, 1.644, 20.747], [4.002, 6.724, 24.161], [0.555, 1.842, 18.942], [9.247, 7.868, 24.585], [2.213, 4.369, 20.965], [9.287, 3.042, 19.18], [2.28, 6.884, 20.631], [7.427, 5.564, 20.398], [0.502, 1.477, 24.155], [2.251, 5.425, 24.527], [4.006, 2.949, 22.762], [2.252, 0.178, 24.528], [0.499, 0.23, 22.571], [9.156, 6.786, 20.759], [7.562, 0.422, 20.485], [7.498, 6.724, 24.162], [6.016, 1.734, 17.294], [2.256, 3.065, 19.406], [2.251, 9.312, 23.056], [5.72, 8.074, 18.67], [3.988, 5.736, 20.498], [5.953, 9.453, 17.002], [7.896, 0.401, 15.689], [8.271, 1.232, 18.507], [1.04, -0.482, 18.617], [4.009, 0.23, 22.574], [2.251, 7.867, 24.584], [4.126, 0.385, 20.434], [0.258, 8.321, 14.73], [7.499, 0.23, 22.574], [0.504, 2.95, 22.76], [5.749, 7.871, 24.59], [2.255, 4.064, 23.049], [9.252, 5.427, 24.529], [5.754, 2.624, 24.576], [0.303, 0.695, 15.898], [2.24, 1.608, 20.832], [5.139, 4.21, 16.884], [0.55, 4.414, 18.961], [0.427, 7.869, 11.881], [0.787, 3.729, 14.88], [4.168, 5.695, 16.855], [5.692, 4.33, 20.861], [3.776, 6.88, 18.55], [7.495, 2.641, 14.449], [0.407, 7.308, 19.012], [10.389, 5.939, 16.307], [1.411, 0.854, 17.22], [3.884, 4.362, 19.016], [5.584, 8.163, 14.843], [9.721, 3.367, 17.086], [4.041, 6.178, 15.193], [5.285, 0.546, 14.67], [7.117, 0.351, 17.244], [7.387, 9.53, 18.914], [7.561, 6.934, 18.833], [0.713, 4.219, 16.533], [4.082, 9.379, 19.083], [7.68, 0.098, 13.022], [0.249, 7.754, 16.33], [9.409, 8.611, 17.203], [9.911, 1.909, 13.725], [6.579, 1.31, 13.791]]}, "run_times": ["melt and quench of 2 cells with the learned potential PET-MAD, 64 runs (172 atoms): 2,326 to 5,954 s each on 4 vCPUs (AMD EPYC, Intel Xeon).", "r²SCAN relaxation, 128 runs (172 atoms): 147 to 1,812 s each on 16 vCPUs (AMD EPYC, Intel Xeon).", "HSE06 single point, 4 runs (172 atoms): 486 to 867 s each on 16 vCPUs (AMD EPYC, Intel Xeon)."]}